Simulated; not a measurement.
{"formula": "Cu2CdSnTe4", "space_group": "I-42m", "property": "point defect", "of": {"defect": "Cd on Cu's site"}, "method": {"name": "r²SCAN+rVV10 supercell at one k-point, searched from several starting structures in PBEsol, corrected for its size, and set against HSE06's band edges", "program": "VASP 6.6.1, with our DFT code for the band edges and the permittivity, and pydefect 0.10.1 for the correction", "known_error": "This sort of defect wasn't checked systematically, but donors' levels deeper than 0.1 eV were 0.4 eV from measured ones on average, and anion vacancies' 0.6 eV; formation energies were 0.5 eV off for Schottky and Frenkel pairs, nearly all in halides, and a like calculation of neutral oxygen vacancies was 0.8 eV off."}, "notes": ["Charges from +1 to −1 were calculated, in a supercell of 48 atoms whose images lie 11.6 Å apart. There, at one mean-value k-point, away from Γ, VASP relaxed eight defect structures with PBEsol, and then, with r²SCAN+rVV10, the best at each charge that the defect held. A relaxation stops, often at its first step in the second functional, once it is predicted to gain under 4 meV more in the first or 8 meV in the second, and that gain is counted. One that runs out of steps may have up to 50 meV left. The size correction (after Kumagai and Oba) uses a static permittivity of 12.9 to 13.7 by axis, from our DFT code's perturbation theory with r²SCAN. That functional gives this crystal a direct gap of only 0.21 eV, so the permittivity is a rough one, from a coarse k-mesh that avoids the points of high symmetry.", "Only the nearest neighbours are listed, so longer bonds may be left out.", "The remaining notes are on the crystal's structure and ground state.", "r²SCAN+rVV10 puts Cu's and Ag's filled d levels too high, so such a compound's gap is typically 0.6 to 1.1 eV too narrow, and can close.", "With spin–orbit coupling a gap in r²SCAN+rVV10 is usually too narrow, so it needn't be nearer the real one than the gap without."], "caution": "Some of these results are doubtful; see the notes after them.", "values": {"host_band_gap_eV": 0.71, "stable_charges": [1, 0], "transition_levels": [{"charges": "+1/0", "above_valence_band_eV": 0.69, "below_conduction_band_eV": 0.02, "kind": "shallow donor"}], "formation_energy_with_fermi_level_at_valence_band_top_eV": {"+1": 0.05, "0": 0.74}, "formation_energy_with_fermi_level_in_mid_gap_eV": 0.4, "growth_for_these_energies": {"favours_the_defect": "most", "chemical_potentials_from_elements_at_0_K_eV": {"Cd": -0.81, "Cu": 0.0}, "in_equilibrium_with": ["the phases into which the crystal would decompose, in its place", "solid CdTe from the Materials Project", "solid SnTe from the Materials Project"]}}, "structure": {"cell": {"a": 6.218, "c": 12.299}, "sites": [["Cu", "4d", 0, 0.5, 0.25], ["Cd", "2a", 0, 0, 0], ["Sn", "2b", 0, 0, 0.5], ["Te", "8i", 0.2479, 0.2479, 0.358]], "relaxed_in": "r²SCAN+rVV10", "starting_structure": "a calculated one from the Materials Project"}, "ground_state": {"method": "r²SCAN+rVV10", "program": "our DFT code", "energy_above_hull_meV_per_atom": 12, "magnetic_order": "none"}, "notes_on_the_results": {"notes": ["Aligned by the mean electrostatic potential, HSE06's valence-band top lies 0.39 eV below r²SCAN+rVV10's, and its conduction-band bottom 0.12 eV above r²SCAN+rVV10's, whose gap is 0.19 eV with the supercell's settings. Spin–orbit coupling is left out, and may narrow that gap by up to a few tenths of an eV. Unless it is said below, a deep level stays put while those edges move, so its depth changes by that edge's shift.", "The level (+1/0) is shallow: no deeper state of its electron was found by a search that began in PBEsol, and a hydrogen-like model with a calculated band mass of 0.21 free-electron masses binds it by roughly 0.016 eV.", "At a charge of +1, it has 4 Te at 2.81 Å, where Cu had 4 Te at 2.57 Å.", "These energies put the crystal 12 meV per atom above its competing phases of other formulas, which is within the functional's error, so it is taken as level with them, which narrows the chemical potentials' range or fixes them.", "At a charge of −1 the extra electrons spread widely from each of the search's usual starting structures that settled in PBEsol, whose conduction band lies too low. So four distorted starting structures were relaxed again at a k-point where that band lies 0.20 eV higher. The lowest structure that kept those electrons localised gave no such state back at the usual k-point, with its atoms held. A DX centre isn't ruled out."]}, "run_times": {"this_property": ["Our DFT code, r²SCAN single point, 2 runs (8 atoms): 9 s (36 k-points) and 13 s (144 k-points) on 4 vCPUs (AMD EPYC).", "Our DFT code, r²SCAN single point with band energies, 4 runs (8 atoms): from 9 s (5×5×5 k-mesh, bands at 3 k-points) to 23 s (5×5×5 k-mesh, bands at 61 k-points) on 4 vCPUs (AMD EPYC), summing to 54 s.", "Our DFT code, HSE06 single point with band energies, 2 runs (8 atoms, 75 k-points): 79 s (bands at 2 k-points) and 1.8 min (bands at 3 k-points) on 16 vCPUs (AMD EPYC).", "Our DFT code, HSE06 single point (8 atoms, 75 k-points): 40 s on 16 vCPUs (AMD EPYC).", "Our DFT code, r²SCAN DFPT permittivity and Born charges with their ground state (8 atoms, 32 k-points): 8.8 min on 4 vCPUs (AMD EPYC).", "Our DFT code, r²SCAN DFPT Γ-point phonons with their ground state (8 atoms, 32 k-points): 29 min on 4 vCPUs (AMD EPYC).", "pydefect, finite-size charge corrections, 8 runs: 2 s each on 4 vCPUs, summing to 16 s.", "Its runs, timed or not, include those on the perfect crystal, and any on an element, but not those behind its hull of competing phases."]}}